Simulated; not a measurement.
{"formula": "CuZn2AlS4", "space_group": "I-42m", "property": "point defect", "of": {"defect": "In on Zn's site"}, "method": {"name": "DD-RSH-CAM supercell at one k-point, with the atoms held where r²SCAN left them after a search in PBEsol, and corrected for its size", "program": "VASP 6.6.1, with our DFT code for the band gap and the permittivities, and pydefect 0.10.1 for the correction", "known_error": "Seventeen donors' levels were 0.19 eV from measured ones on average, but the six deeper than 0.1 eV were 0.4 off and the worst 1.7."}, "notes": ["Charges from +1 to −1 were calculated, in a supercell of 48 atoms whose images lie 10.0 Å apart. There, at one mean-value k-point, away from Γ, VASP relaxed eight defect structures with PBEsol, and then, with r²SCAN, the best at each charge that the defect held. A relaxation stops, often at its first step in the second functional, once it is predicted to gain under 4 meV more in the first or 8 meV in the second, and that gain is counted. One that runs out of steps may have up to 50 meV left. The size correction (after Kumagai and Oba) uses a static permittivity of 8.3.", "Only the nearest neighbours are listed, so longer bonds may be left out.", "The remaining notes are on the crystal's structure and ground state.", "r²SCAN puts Cu's and Ag's filled d levels too high, so such a compound's gap is typically 0.6 to 1.1 eV too narrow, and can close."], "caution": "Some of these results are doubtful; see the notes after them.", "values": {"host_band_gap_eV": 3.94, "stable_charges": [1, -1], "further_charges_may_be_stable": true, "transition_levels": [{"charges": "+1/-1", "above_valence_band_eV": 3.28, "below_conduction_band_eV": 0.66}]}, "structure": {"cell": {"a": 5.343, "c": 10.63}, "sites": [["Cu", "2a", 0, 0, 0], ["Zn", "4d", 0, 0.5, 0.25], ["Al", "2b", 0, 0, 0.5], ["S", "8i", 0.2463, 0.2463, 0.3786]], "relaxed_in": "r²SCAN", "starting_structure": "a calculated one, made by putting other elements into a structure from the Materials Project or the Crystallography Open Database and relaxing it with the learned potential PET-OMat"}, "ground_state": {"method": "r²SCAN", "program": "our DFT code", "energy_above_hull_meV_per_atom": 1, "magnetic_order": "none"}, "notes_on_the_results": {"notes": ["VASP then ran DD-RSH-CAM on four of the defect's structures and on the perfect cell, with the atoms held. Those are the states that were stable in r²SCAN or might become so, and the hybrid hasn't tested any other charge. The valence-band top is the perfect cell's highest level, moved by r²SCAN's step from its k-point to the true top, and the gap of 3.9 eV is DD-RSH-CAM's by our DFT code. DD-RSH-CAM's share of exact exchange falls from 100% at short range to 18% at long range, which is the inverse of the crystal's electronic permittivity, and is half way between at 0.4 Å. In our tests DD-RSH-CAM gives Cu₂O its measured gap, but makes those of CuCl, CuBr and CuI 0.5 to 0.8 eV too wide.", "As the Fermi level rises through the gap, the defect's charge goes from +1 to −1. (+1/−1) lies 3.28 eV above the valence-band top and 0.66 eV below the conduction-band bottom. It takes more than one electron at once, but there the charge 0 lies 0.01 eV higher, so near that a negative U isn't shown.", "Counting from the valence-band top, the study from r²SCAN's energies, in HSE06's gap of 3.1 eV, has (+1/0) at 2.18 eV; (0/−1) unsettled at 2.99 eV. That puts (+1/0) 0.90 eV below HSE06's conduction-band bottom. That study's energy at a charge of 0 isn't plain r²SCAN's, whose self-interaction tends to spread a carrier. The trapped electron's energy is taken from its orbital, as calculated in the same structure without that carrier. Not all of that study's levels are settled.", "At a charge of +1, it has 4 S at 2.46 Å, where Zn had 4 S at 2.33 Å. At a charge of −1, it has 4 S at 2.63 to 2.95 Å, 1 Zn at 3.02 Å and 1 Al at 3.07 Å, where Zn had 4 S at 2.33 Å, and lies 0.8 Å off the site.", "With self-interaction taken out, the study in r²SCAN traps an electron 0.90 eV from the conduction-band bottom, at a charge of 0. Methods can differ by half an eV or more on such a carrier, even on one structure."]}, "run_times": {"this_property": ["Our DFT code, r²SCAN DFPT permittivity and Born charges with their ground state (8 atoms, 5×5×5 k-mesh, further k-points of its own for the field's response): 48 s on 4 vCPUs (Intel Xeon Platinum 8259CL).", "Our DFT code, RPA@r²SCAN dielectric matrix at one q-point with its ground state (8 atoms, 4 k-points, 633 empty bands, 150 eV screening cutoff): 10 s on 16 vCPUs (AMD EPYC).", "Our DFT code, DD-RSH-CAM single point (8 atoms, 75 k-points): 26 s on 16 vCPUs (Intel Xeon).", "Our DFT code, r²SCAN single point (8 atoms, 75 k-points): 4 s on 4 vCPUs (AMD EPYC).", "Our DFT code, HSE06 single point (8 atoms, 75 k-points): 24 s on 16 vCPUs (AMD EPYC).", "Our DFT code, r²SCAN single point with band energies (8 atoms, 147 k-points, bands at 4 k-points): 7 s on 4 vCPUs (AMD EPYC).", "Our DFT code, r²SCAN DFPT Γ-point phonons, permittivity and Born charges with their ground state (8 atoms, 5×5×5 k-mesh, further k-points of its own for the field's response): 45 s on 4 vCPUs (AMD EPYC 9R45).", "pydefect, finite-size charge corrections, 14 runs: 2 to 3 s each on 4 vCPUs (AMD EPYC), summing to 39 s.", "Its runs, timed or not, include those on the perfect crystal, and the semilocal search for the defect's structures."]}}